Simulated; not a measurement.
{"formula": "LaSc3Al8", "space_group": "P3m1", "property": "relaxed structure and formation energy", "method": {"name": "r²SCAN", "program": "dft", "known_error": "On alloys and other crystals with few anions or none in our tests, it missed measured formation enthalpies by 0.05 eV per atom and volumes by 1.5% on average. Its competing phases and elements may have used any of our builds. Put on one zero, their energies agreed within 0.13 meV per atom in nine of ten, but about one magnetic run in fifty ended in another state."}, "notes": ["A learned potential took the relaxation's first steps, and DFT finished it. No distortion of lower symmetry was looked for, except any that an order of spins or orbitals brings, so the crystal may be unstable against one.", "The hull is built from a list of measured and predicted phases of these elements, in the same method. Most of those were relaxed by a learned potential and then loosely by DFT, which in a few left the potential's cell as it was.", "In our tests the cohesive energies of 22 transition metals missed by 0.4 eV per atom on average, and a compound carries its elements' errors in proportion.", "The states at the Fermi level are averaged over about 0.1 eV.", "A label such as Sc1 counts that element's sites, in the structure's order.", "The formation energy is relative to double hcp La, hcp Sc (ferromagnetic in r²SCAN, unlike the real metal; the moments lower that metal by about 40 meV per Sc atom) and fcc Al."], "caution": "Some of these results are doubtful; see the notes after them.", "values": {"formation_energy_eV_per_atom": -0.487, "energy_above_hull_meV_per_atom": 46, "cohesive_energy_eV_per_atom": 4.22, "band_gap_eV": 0.0, "states_at_fermi_level_per_eV_per_atom": 0.56, "unenhanced_sommerfeld_coefficient_mJ_per_K2_per_mol_of_atoms": 1.32, "density_g_per_cm3": 3.53, "volume_Å3_per_atom": 19.18, "magnetic_order": "none", "dimensions_of_bonding": 3, "is_polar": true, "nearest_neighbours_Å": {"Al–Al": 2.65, "Sc–Al": 3.13, "La–Al": 3.2}, "neighbours": {"La": "12 Al (3 at 3.20, 6 at 3.24 and 3 at 3.31 Å) and 4 Sc (1 at 3.32 and 3 at 3.39 Å)", "Sc1": "12 Al (6 at 3.13, 3 at 3.17 and 3 at 3.19 Å), 1 La at 3.32 Å and 3 Sc at 3.35 Å", "Sc2": "12 Al (3 at 3.14, 6 at 3.15 and 3 at 3.18 Å) and 4 Sc (1 at 3.23 and 3 at 3.35 Å)", "Sc3": "12 Al (6 at 3.17, 3 at 3.20 and 3 at 3.43 Å), 1 Sc at 3.23 Å and 3 La at 3.39 Å", "Al1": "6 Al (3 at 2.68 and 3 at 2.70 Å) and 6 Sc (3 at 3.18 and 3 at 3.19 Å) [icosahedron]", "Al2": "6 Al (3 at 2.80 and 3 at 2.89 Å), 3 La at 3.20 Å and 3 Sc at 3.20 Å [icosahedron]", "Al3": "6 Al at 2.65 to 2.89 Å, 4 Sc (2 at 3.13, 1 at 3.14 and 1 at 3.43 Å) and 2 La at 3.24 Å [icosahedron]", "Al4": "6 Al at 2.65 to 2.80 Å, 5 Sc (2 at 3.15 and 3 at 3.17 Å) and 1 La at 3.31 Å [icosahedron]"}, "lowest_mixture_of_other_formulas": [{"formula": "ScAl2", "space_group": "Fd-3m", "share_of_atoms": 0.75, "formation_energy_eV_per_atom": -0.53, "structure_is_from": "the Materials Project"}, {"formula": "LaAl2", "space_group": "Fd-3m", "share_of_atoms": 0.25, "formation_energy_eV_per_atom": -0.541, "structure_is_from": "the Materials Project"}], "energy_above_that_mixture_meV_per_atom": 46}, "structure": {"cell": {"a": 5.425, "c": 9.031}, "sites": [["La", "1a", 0, 0, 0], ["Sc", "1a", 0, 0, 0.3681], ["Sc", "1b", "1/3", "2/3", 0.4989], ["Sc", "1b", "1/3", "2/3", 0.8563], ["Al", "1c", "2/3", "1/3", 0.4376], ["Al", "1c", "2/3", "1/3", 0.93], ["Al", "3d", 0.4965, 0.5035, 0.1961], ["Al", "3d", 0.837, 0.163, 0.6754]], "relaxed_in": "r²SCAN", "before_relaxation": {"source": "a calculated one from the Alexandria database", "space_group": "P3m1", "cell": {"a": 5.453, "c": 9.004}, "sites": [["La", "1a", 0, 0, 0], ["Sc", "1a", 0, 0, 0.3673], ["Sc", "1b", "1/3", "2/3", 0.4992], ["Sc", "1b", "1/3", "2/3", 0.8557], ["Al", "1c", "2/3", "1/3", 0.4375], ["Al", "1c", "2/3", "1/3", 0.9299], ["Al", "3d", 0.4957, 0.5043, 0.1948], ["Al", "3d", 0.8378, 0.1622, 0.6756]]}}, "notes_on_the_results": {"notes": ["Another structure of this formula, one from Alexandria in space group R3m, lies 8 meV per atom below the crystal. That structure has a formation energy of −0.494 eV per atom and 19.2 Å³ per atom, and is listed with 12 atoms in its primitive cell. On its own mesh of k-points, that structure's gap is zero in r²SCAN.", "No lower state came from starting with parallel or opposed spins."]}, "run_times": {"relaxation_and_ground_state": ["The learned potential PET-MAD, first guess at the structure, which DFT may not use (12 atoms): 11 s on 4 vCPUs (AMD EPYC).", "r²SCAN single point, 10 runs (12 atoms): from 14 s (196 k-points, light settings) to 38 s (196 k-points, spin-polarised, light settings) on 4 vCPUs (Intel Xeon), summing to 4.8 min.", "r²SCAN single point, 2 runs (24 atoms, spin-polarised, light settings): 8 s (98 k-points) and 13 s (96 k-points) on 16 vCPUs (AMD EPYC).", "r²SCAN relaxation, 2 runs (12 atoms, 5 steps): 10 s (450 k-points) and 13 s (196 k-points) on 16 vCPUs.", "r²SCAN single point with band energies (12 atoms, 243 k-points, bands at 139 k-points): 7 s on 16 vCPUs (AMD EPYC).", "Together these used 34 vCPU-minutes."]}}